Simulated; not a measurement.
{"material": "amorphous Nb₀.₉Zr₀.₁O₂.₄₅ on monolayer WSe₂", "family": "amorphous insulators on monolayer channels", "design": {"channel": "WSe2", "host": "Nb", "guest": "Zr", "share": 0.1, "nitrogen": 0}, "what": "one periodic stack of amorphous Nb₀.₉Zr₀.₁O₂.₄₅ and monolayer WSe₂, with two interfaces", "formula": "Nb30W12Zr3H8O85Se24", "method": "A stack is periodic, with one perfect trigonal prismatic sheet of 12 formula units between the two faces of a film of the insulator. The film was melted and quenched alone by the learned potential PET-MAD, with every mass set to 25 u, and four hydrogens on each face, which extra anions balance (two H₂O in an oxide). Restraints kept it within 21 Å, the anions apart, and each hydrogen on an anion near its face. That potential, with D3's dispersion, laid the sheet on the film and set the stack's height. Then r²SCAN+rVV10 relaxed its atoms for up to about eight steps at Γ, and r²SCAN at one other k-point lined up the sheet and the film's middle by the potentials at their atoms. The insulator's edges are medians over 6 cells of the glass alone, which PET-MAD quenched and r²SCAN relaxed. They are from PBE0 with 1/ε∞ of exact exchange, in one snapshot of PET-MAD's zero-point and 300 K vibrations. The sheet is cut from the 2H crystal, as r²SCAN+rVV10 relaxes that. Its edges are the free sheet's in HSE06, each moved as spin–orbit coupling moves r²SCAN's. The code is our DFT code, but for the crystal, the spin–orbit shifts and the glass's ε∞, which are VASP's.", "check_against_measurements": {"summary": "This method failed its check, against 20 barriers for holes by photoemission on MoS₂ and WS₂ of one or more layers. A change of insulator was 1.31 eV off (root mean square), where 0.5 was allowed and predicting no change gives 1.28. The values were 1.0 eV off, and the worst, one each of TiO₂ and ZnO, 2.5 eV. Three changes of channel on silica were 0.95 eV off, against 0.57. Six conduction edges by internal photoemission were from 0.4 eV too low to 1.4 eV too high. These figures are from before hydrogen was tethered to the anions in the melt. The channel's gap, which the barrier for electrons subtracts, is unchecked, as are the density, the permittivity and the bonds.", "properties": {}}, "caveats": ["The barriers rest on the dipoles of the film's faces, which the potential and the assumed amount of hydrogen set, and the standard errors leave that out. The potential feels no long-range field, and nothing keeps a film unpolarised. So a stack's barriers are for the film's middle, between faces whose own can differ by 2 eV. An insulator that is grown on a sheet may meet it quite differently, and its screening of the sheet's gap isn't included.", "A stack has a gap if r²SCAN gives it over 0.3 eV at its one k-point. The others are averaged in, and the mean is unsound if they are the majority.", "By our own rule, a cell is partly crystallised if its cations' strongest Bragg peak is over half a perfect crystal's. Glassy ones have 0.15 to 0.4 of it, and some lie between.", "The hybrid's gaps of these glasses can miss those of real films by about 2 eV either way. Silica's is 9.9 eV against a measured 8.9 (Afanas'ev and Stesmans, 2000).", "The quick quench leaves defects in some films, such as molecules of water, or silicon with under four anions."], "this_stack": {"electron_barrier_ev": -0.304, "hole_barrier_ev": 3.92, "r2scan_gap_at_one_k_point_ev": 1.155}, "mean_of_all_stacks": {"electron_barrier_ev": -0.412, "hole_barrier_ev": 4.029, "percent_with_a_gap": 100.0}, "partly_crystallised": false, "strongest_bragg_peak_of_the_cations": 0.248, "closest_pair_across_without_hydrogen": {"atoms": "Se–O", "angstrom": 2.91}, "hydrogens_on_no_anion": 0, "oxygens_with_two_or_more_hydrogens": 1, "quench_ps": 14.4, "structure_from_learned_potential": {"lattice_angstrom": [[11.424, 0.0, 0.0], [-5.712, 9.894, 0.0], [0.0, 0.0, 24.764]], "sites_fractional": [["W", 0.1666, 0.6609, 0.0646], ["Se", 0.8336, 0.3268, 0.9976], ["Se", 0.8317, 0.3278, 0.1316], ["W", 0.3323, 0.9933, 0.064], ["Se", 0.9999, 0.6607, 0.997], ["Se", 0.9979, 0.6597, 0.1308], ["W", 0.1677, 0.1617, 0.0661], ["Se", 0.8329, 0.8289, 0.9975], ["Se", 0.8333, 0.8274, 0.1318], ["W", 0.3333, 0.4945, 0.0652], ["Se", 0.0021, 0.1633, 0.0001], ["Se", 0.0003, 0.1613, 0.1331], ["W", 0.5001, 0.8276, 0.0647], ["Se", 0.1666, 0.4939, 0.9979], ["Se", 0.1669, 0.4958, 0.1325], ["W", 0.4987, 0.3274, 0.0646], ["Se", 0.1661, 0.9952, 0.9979], ["Se", 0.1657, 0.9921, 0.1316], ["W", 0.6659, 0.6612, 0.0646], ["Se", 0.3322, 0.3276, 0.9979], ["Se", 0.334, 0.3282, 0.1328], ["W", 0.8333, 0.995, 0.0654], ["Se", 0.4992, 0.6606, 0.9975], ["Se", 0.5004, 0.6615, 0.1322], ["W", 0.6656, 0.1606, 0.0646], ["Se", 0.3335, 0.8267, 0.9975], ["Se", 0.3333, 0.828, 0.1313], ["W", 0.8323, 0.4939, 0.064], ["Se", 0.4995, 0.1609, 0.9971], ["Se", 0.4974, 0.1596, 0.1308], ["W", 0.9992, 0.827, 0.0642], ["Se", 0.6653, 0.4941, 0.9972], ["Se", 0.6661, 0.4941, 0.1313], ["W", 0.0005, 0.3288, 0.0658], ["Se", 0.6675, 0.9946, 0.9977], ["Se", 0.666, 0.9949, 0.1321], ["O", 0.4207, 0.9794, 0.2784], ["O", 0.2994, 0.5985, 0.7629], ["O", 0.9128, 0.0674, 0.8925], ["Nb", 0.7654, 0.7937, 0.557], ["O", 0.2556, 0.4798, 0.6638], ["Nb", 0.2933, 0.0401, 0.7125], ["Nb", 0.4267, 0.3923, 0.3529], ["O", 0.9792, 0.3063, 0.4947], ["O", 0.4405, 0.259, 0.3097], ["Nb", 0.857, 0.1449, 0.7028], ["O", 0.1443, 0.9025, 0.3152], ["O", 0.4262, 0.753, 0.4412], ["O", 0.7722, 0.9649, 0.5843], ["Zr", 0.1102, 0.5073, 0.4961], ["O", 0.2563, 0.8157, 0.376], ["Zr", 0.5617, 0.1812, 0.3013], ["O", 0.0129, 0.4433, 0.7837], ["O", 0.4573, 0.004, 0.4802], ["O", 0.54, 0.155, 0.3876], ["O", 0.9853, 0.6411, 0.3722], ["Nb", 0.1878, 0.5112, 0.8224], ["O", 0.5901, 0.743, 0.5271], ["O", 0.8161, 0.8617, 0.8168], ["Nb", 0.2002, 0.1069, 0.4492], ["O", 0.5316, 0.9239, 0.7467], ["O", 0.7883, 0.005, 0.3904], ["O", 0.542, 0.341, 0.6088], ["Nb", 0.799, 0.5709, 0.3371], ["O", 0.2926, 0.4184, 0.3194], ["O", 0.5006, 0.5065, 0.6854], ["Nb", 0.679, 0.8853, 0.7802], ["O", 0.5325, 0.4843, 0.5133], ["O", 0.074, 0.4954, 0.5773], ["Nb", 0.9239, 0.8636, 0.6787], ["O", 0.6389, 0.7233, 0.4247], ["O", 0.0043, 0.6781, 0.7817], ["Nb", 0.4734, 0.6196, 0.4735], ["O", 0.2794, 0.8947, 0.7766], ["O", 0.5761, 0.7144, 0.7543], ["Nb", 0.9859, 0.9881, 0.8462], ["Nb", 0.9257, 0.4373, 0.6191], ["Nb", 0.7657, 0.5126, 0.4925], ["O", 0.9032, 0.3272, 0.689], ["O", 0.2785, 0.6627, 0.3052], ["Nb", 0.8074, 0.8671, 0.4152], ["Nb", 0.2198, 0.299, 0.6642], ["O", 0.6868, 0.6596, 0.6066], ["O", 0.3006, 0.5322, 0.5037], ["O", 0.0267, 0.9709, 0.4063], ["O", 0.2606, 0.3309, 0.7414], ["O", 0.0538, 0.8645, 0.8644], ["O", 0.7903, 0.2401, 0.4204], ["Nb", 0.6114, 0.1662, 0.4547], ["O", 0.8232, 0.9411, 0.708], ["Nb", 0.4165, 0.608, 0.7029], ["O", 0.3075, 0.22, 0.3972], ["O", 0.7305, 0.1405, 0.3064], ["Nb", 0.182, 0.4945, 0.3395], ["O", 0.5479, 0.1277, 0.834], ["O", 0.8163, 0.2565, 0.5887], ["O", 0.7993, 0.1005, 0.7721], ["O", 0.8278, 0.6853, 0.6945], ["O", 0.2046, 0.1347, 0.2408], ["Nb", 0.9118, 0.1558, 0.452], ["Nb", 0.325, 0.8372, 0.4504], ["O", 0.2916, 0.3278, 0.5901], ["O", 0.5842, 0.8881, 0.8422], ["O", 0.6412, 0.2822, 0.2343], ["O", 0.4622, 0.7596, 0.6626], ["Nb", 0.2632, 0.2568, 0.8096], ["O", 0.7596, 0.3753, 0.3359], ["O", 0.0159, 0.411, 0.3037], ["O", 0.7317, 0.5121, 0.4233], ["Nb", 0.7008, 0.073, 0.5748], ["O", 0.1335, 0.6267, 0.8597], ["O", 0.0228, 0.5816, 0.6749], ["O", 0.325, 0.1669, 0.5094], ["Nb", 0.152, 0.7905, 0.8326], ["O", 0.323, 0.8798, 0.8732], ["O", 0.1586, 0.5217, 0.4093], ["O", 0.193, 0.9259, 0.4446], ["Nb", 0.0667, 0.83, 0.3817], ["Nb", 0.4323, 0.3263, 0.5525], ["O", 0.2853, 0.1686, 0.6693], ["O", 0.0899, 0.1724, 0.47], ["O", 0.819, 0.7021, 0.507], ["O", 0.3518, 0.5854, 0.87], ["O", 0.6252, 0.3051, 0.4993], ["O", 0.0345, 0.1851, 0.6677], ["O", 0.8538, 0.6053, 0.2701], ["O", 0.0588, 0.0987, 0.7903], ["Nb", 0.9341, 0.52, 0.7392], ["O", 0.2036, 0.7198, 0.4973], ["Zr", 0.6709, 0.5069, 0.6584], ["O", 0.7507, 0.4392, 0.7185], ["Nb", 0.8565, 0.2774, 0.3453], ["Nb", 0.4748, 0.9432, 0.6704], ["O", 0.8554, 0.9577, 0.4834], ["O", 0.9367, 0.878, 0.6047], ["O", 0.9937, 0.2474, 0.3837], ["Nb", 0.4641, 0.9597, 0.8194], ["O", 0.0921, 0.9288, 0.7108], ["O", 0.5172, 0.9906, 0.5942], ["O", 0.4814, 0.1021, 0.7022], ["O", 0.717, 0.0899, 0.4971], ["O", 0.9258, 0.5176, 0.4899], ["O", 0.8108, 0.5001, 0.5983], ["O", 0.6051, 0.5193, 0.3321], ["O", 0.1539, 0.3418, 0.8412], ["O", 0.3194, 0.1429, 0.7785], ["O", 0.1867, 0.1322, 0.878], ["O", 0.144, 0.7465, 0.238], ["O", 0.4164, 0.3959, 0.8427], ["O", 0.863, 0.7641, 0.3637], ["O", 0.6989, 0.0688, 0.6639], ["Nb", 0.2635, 0.8267, 0.2968], ["O", 0.4295, 0.4828, 0.4171], ["O", 0.2942, 0.887, 0.6683], ["H", 0.1538, 0.052, 0.2608], ["H", 0.0456, 0.6985, 0.243], ["H", 0.2851, 0.186, 0.2623], ["H", 0.7013, 0.3784, 0.232], ["H", 0.946, 0.1631, 0.8886], ["H", 0.4194, 0.6802, 0.8696], ["H", 0.415, 0.4749, 0.8586], ["H", 0.2404, 0.1015, 0.8967]]}, "structure_after_r2scan": {"lattice_angstrom": [[11.424, 0.0, 0.0], [-5.712, 9.894, 0.0], [0.0, 0.0, 24.764]], "sites_fractional": [["W", 0.1797, 0.6494, 0.0627], ["Se", 0.8466, 0.3148, 0.9953], ["Se", 0.8447, 0.3164, 0.1305], ["W", 0.3457, 0.9814, 0.0622], ["Se", 0.0129, 0.6495, 0.9948], ["Se", 0.0107, 0.6482, 0.1288], ["W", 0.1813, 0.1504, 0.0641], ["Se", 0.8461, 0.8181, 0.9949], ["Se", 0.8464, 0.816, 0.1302], ["W", 0.3459, 0.4827, 0.0632], ["Se", 0.0156, 0.1522, 0.9982], ["Se", 0.0133, 0.1498, 0.1313], ["W", 0.5128, 0.8163, 0.0629], ["Se", 0.1786, 0.4819, 0.9958], ["Se", 0.1802, 0.4843, 0.1311], ["W", 0.5124, 0.3161, 0.0627], ["Se", 0.18, 0.9842, 0.9955], ["Se", 0.1793, 0.9809, 0.13], ["W", 0.6799, 0.6501, 0.0624], ["Se", 0.3458, 0.3163, 0.9957], ["Se", 0.3475, 0.317, 0.1311], ["W", 0.846, 0.9833, 0.0634], ["Se", 0.5121, 0.6492, 0.9954], ["Se", 0.5136, 0.6499, 0.1302], ["W", 0.679, 0.1491, 0.0628], ["Se", 0.3464, 0.8147, 0.995], ["Se", 0.3461, 0.8161, 0.1303], ["W", 0.8449, 0.4818, 0.0619], ["Se", 0.5126, 0.1492, 0.9949], ["Se", 0.5105, 0.1475, 0.1295], ["W", 0.0121, 0.8163, 0.0621], ["Se", 0.6784, 0.4826, 0.9947], ["Se", 0.6795, 0.4835, 0.1297], ["W", 0.013, 0.3175, 0.0641], ["Se", 0.6796, 0.9829, 0.9955], ["Se", 0.679, 0.9831, 0.1306], ["O", 0.4201, 0.9831, 0.2805], ["O", 0.2887, 0.6032, 0.7575], ["O", 0.899, 0.0743, 0.8908], ["Nb", 0.7671, 0.8005, 0.5571], ["O", 0.2534, 0.482, 0.6591], ["Nb", 0.2912, 0.048, 0.7129], ["Nb", 0.4225, 0.3851, 0.3551], ["O", 0.9764, 0.3049, 0.4967], ["O", 0.4328, 0.2546, 0.3107], ["Nb", 0.8524, 0.1462, 0.7015], ["O", 0.1421, 0.905, 0.3188], ["O", 0.4236, 0.7463, 0.4417], ["O", 0.767, 0.9667, 0.5856], ["Zr", 0.1099, 0.5072, 0.4972], ["O", 0.2574, 0.8169, 0.3763], ["Zr", 0.5622, 0.1846, 0.3014], ["O", 0.0047, 0.4703, 0.7807], ["O", 0.4584, 0.0024, 0.4772], ["O", 0.5426, 0.17, 0.389], ["O", 0.9872, 0.6404, 0.3744], ["Nb", 0.1795, 0.5254, 0.8182], ["O", 0.588, 0.7403, 0.5289], ["O", 0.8106, 0.8663, 0.8152], ["Nb", 0.1965, 0.1019, 0.4528], ["O", 0.5244, 0.9285, 0.7457], ["O", 0.7844, 0.9987, 0.3939], ["O", 0.539, 0.338, 0.6114], ["Nb", 0.7973, 0.5671, 0.3399], ["O", 0.296, 0.4242, 0.3226], ["O", 0.5009, 0.5149, 0.6833], ["Nb", 0.6718, 0.8867, 0.7794], ["O", 0.5356, 0.4855, 0.5172], ["O", 0.0723, 0.4921, 0.5787], ["Nb", 0.9206, 0.8666, 0.6785], ["O", 0.6337, 0.7169, 0.4258], ["O", 0.0057, 0.7076, 0.781], ["Nb", 0.4726, 0.6129, 0.4755], ["O", 0.2785, 0.9069, 0.7767], ["O", 0.5638, 0.715, 0.7546], ["Nb", 0.9763, 0.9978, 0.8464], ["Nb", 0.9235, 0.4386, 0.6197], ["Nb", 0.7647, 0.5126, 0.4965], ["O", 0.9022, 0.3273, 0.6865], ["O", 0.2723, 0.6645, 0.3048], ["Nb", 0.8032, 0.8611, 0.4184], ["Nb", 0.2129, 0.2995, 0.6621], ["O", 0.6961, 0.6705, 0.6092], ["O", 0.2994, 0.5318, 0.5051], ["O", 0.0207, 0.9658, 0.4112], ["O", 0.2561, 0.3355, 0.7373], ["O", 0.0502, 0.8816, 0.8664], ["O", 0.7882, 0.2388, 0.4221], ["Nb", 0.6101, 0.1701, 0.4555], ["O", 0.8123, 0.9372, 0.7064], ["Nb", 0.4105, 0.6107, 0.7001], ["O", 0.298, 0.2129, 0.3992], ["O", 0.725, 0.1366, 0.3088], ["Nb", 0.1827, 0.4978, 0.3397], ["O", 0.5486, 0.1415, 0.8284], ["O", 0.8122, 0.2588, 0.5881], ["O", 0.7924, 0.1011, 0.7701], ["O", 0.8392, 0.6857, 0.6951], ["O", 0.1962, 0.137, 0.2418], ["Nb", 0.9095, 0.153, 0.4553], ["Nb", 0.3252, 0.8325, 0.4496], ["O", 0.291, 0.3286, 0.588], ["O", 0.5837, 0.9004, 0.8409], ["O", 0.6393, 0.2904, 0.2372], ["O", 0.4602, 0.7646, 0.661], ["Nb", 0.2525, 0.2646, 0.8085], ["O", 0.7642, 0.3751, 0.3382], ["O", 0.0151, 0.4037, 0.306], ["O", 0.7311, 0.5064, 0.427], ["Nb", 0.6948, 0.0749, 0.5757], ["O", 0.1316, 0.6451, 0.8574], ["O", 0.0172, 0.5872, 0.6738], ["O", 0.3262, 0.1637, 0.5111], ["Nb", 0.1517, 0.8108, 0.8346], ["O", 0.3229, 0.9009, 0.8738], ["O", 0.1541, 0.5189, 0.4101], ["O", 0.19, 0.9222, 0.4466], ["Nb", 0.0641, 0.8284, 0.3841], ["Nb", 0.4328, 0.3233, 0.554], ["O", 0.284, 0.1744, 0.6678], ["O", 0.0856, 0.1665, 0.4751], ["O", 0.8174, 0.7039, 0.507], ["O", 0.3396, 0.5953, 0.8659], ["O", 0.6218, 0.3038, 0.5033], ["O", 0.0279, 0.1801, 0.6657], ["O", 0.8549, 0.6086, 0.2738], ["O", 0.0514, 0.1066, 0.7893], ["Nb", 0.9275, 0.5507, 0.7385], ["O", 0.2029, 0.7181, 0.4976], ["Zr", 0.6686, 0.509, 0.6584], ["O", 0.7426, 0.4421, 0.7188], ["Nb", 0.8547, 0.272, 0.347], ["Nb", 0.4682, 0.9461, 0.6703], ["O", 0.8491, 0.9513, 0.4873], ["O", 0.9392, 0.886, 0.6047], ["O", 0.9885, 0.2386, 0.3874], ["Nb", 0.463, 0.9713, 0.8195], ["O", 0.0885, 0.9402, 0.7104], ["O", 0.5104, 0.9943, 0.5937], ["O", 0.4774, 0.1081, 0.701], ["O", 0.7141, 0.0889, 0.4983], ["O", 0.9251, 0.5184, 0.4935], ["O", 0.8057, 0.5, 0.5977], ["O", 0.6027, 0.5111, 0.336], ["O", 0.1414, 0.3533, 0.8329], ["O", 0.3126, 0.1532, 0.7776], ["O", 0.1757, 0.1487, 0.8772], ["O", 0.1409, 0.758, 0.2385], ["O", 0.4038, 0.4087, 0.8393], ["O", 0.8605, 0.7599, 0.3673], ["O", 0.6918, 0.0708, 0.6633], ["Nb", 0.2613, 0.8304, 0.2965], ["O", 0.4283, 0.4724, 0.4216], ["O", 0.2877, 0.8903, 0.6698], ["H", 0.1442, 0.0593, 0.2644], ["H", 0.0418, 0.7071, 0.2416], ["H", 0.284, 0.1818, 0.259], ["H", 0.6975, 0.3841, 0.2278], ["H", 0.9362, 0.171, 0.8939], ["H", 0.3973, 0.6835, 0.8814], ["H", 0.4052, 0.488, 0.8565], ["H", 0.2244, 0.1269, 0.9035]]}, "definitions": "The barrier for holes is the channel's valence edge less the insulator's, and that for electrons is the insulator's conduction edge less the channel's. By our own rule, the glass's valence edge passes over one filled level for every 20 anions, which in oxides usually puts it 0.2 to 0.7 eV under the highest, and with nitrogen can put it further. Its conduction edge passes over up to as many empty levels that are spread over fewer than ten atoms.", "run_times": ["r²SCAN and HSE06 on the channel in our DFT code, 2 runs (3 to 12 atoms): 24 to 45 s each on 16 vCPUs (AMD EPYC, Intel Xeon).", "melt, quench and vibrations of the glass with PET-MAD, 6 runs (100 atoms): 1,898 to 2,114 s each on 4 vCPUs (AMD EPYC).", "r²SCAN relaxation of the glass in our DFT code, 6 runs (100 atoms): 199 to 458 s each on 16 vCPUs (AMD EPYC).", "levels of the glass in our DFT code, once with HSE06 and twice with dielectric-dependent PBE0, 6 runs (100 atoms): 321 to 491 s each on 16 vCPUs (AMD EPYC, Intel Xeon).", "melt and quench of the film with PET-MAD, 16 runs (126 atoms): 1,323 to 2,198 s each on 4 vCPUs (AMD EPYC, Intel Xeon).", "relaxation of the sheet on the film with PET-MAD and D3, 16 runs (162 atoms): 362 to 617 s each on 4 vCPUs (AMD EPYC).", "r²SCAN+rVV10 relaxation of the stack in our DFT code, 16 runs (162 atoms): 83 to 494 s each on 16 vCPUs (AMD EPYC, Intel Xeon)."]}